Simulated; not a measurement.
{"formula": "NbC", "space_group": "Fm-3m", "property": "the elastic constants, and the bulk, shear and Young's moduli", "method": {"name": "small strains, starting from the crystal as relaxed in revPBE", "program": "our DFT code", "run_in": "revPBE", "as_run": ["Our DFT code strained the relaxed crystal, in revPBE."], "in_general": "The cell is strained slightly along each independent direction, its atoms are relaxed, and the elastic constants are read from the stresses, in the ground state's own method and magnetic order. The moduli are Hill's means for a dense polycrystal at 0 K. They say how a perfect crystal gives at first, and nothing of when it yields or breaks. Our DFT code, VASP or ABINIT gives the forces and stresses, and our own scripts fit the constants to them. Outside our DFT code they also relax the atoms, and they correct VASP's stress for its cutoff."}, "notes": ["Our DFT code strained the relaxed crystal, in revPBE."], "values": {"bulk_modulus_in_GPa": 294, "shear_modulus_in_GPa": 200, "Young's_modulus_in_GPa": 490}, "structure": {"cell": {"a": 4.499}, "sites": [["Nb", "4a", 0, 0, 0], ["C", "4b", 0.5, 0.5, 0.5]], "relaxed_in": "revPBE", "starting_structure": "a measured one from the Crystallography Open Database"}, "notes_on_the_results": {"notes": ["Elastic constants in GPa (atoms relaxed under strains of about 2%): C₁₁ = 642, C₁₂ = 119, C₄₄ = 168.", "A polycrystal, by Hill's mean: bulk modulus 294 GPa, shear modulus 200 GPa, Young's modulus 490 GPa, Poisson's ratio 0.22."]}, "run_times": {"this_calculation": ["Our DFT code, revPBE relaxation in a fixed cell for the elastic constants, 2 runs (2 atoms, 26×26×26 k-mesh, 1 step): 2 to 3 s each on 16 vCPUs (AMD EPYC)."]}}